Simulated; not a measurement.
{"formula": "Sr2NAt", "space_group": "R-3m", "property": "refractive index and optical absorption", "method": {"name": "r²SCAN with spin–orbit coupling, by independent particles, with the shift that would give HSE06's gap without the coupling, and without excitons, local fields or phonons", "program": "dft", "known_error": "In our tests it missed 15 measured gaps of compounds of Tl, Pb or Bi by 0.4 eV on average, mostly too low, and eight refractive indices were 4% too high."}, "notes": ["Each transition is smeared by 0.1 eV, which limits how well an onset is placed.", "The remaining notes are on the crystal's structure and ground state.", "Nearly all the compounds of At from which the hull is built are copies of like elements' compounds, so a missing competing phase is likelier than usual.", "Spin–orbit coupling, left out unless a result names it, is strong in At. In our r²SCAN tests it raised four astatides' formation energies by 0.2 eV per At atom, lowered KAtF₄'s by as much, and narrowed the astatides' gaps by up to 0.9 eV.", "The gap in r²SCAN+rVV10 is typically 20 to 30% too narrow, by our tests.", "With spin–orbit coupling a gap in r²SCAN+rVV10 is usually too narrow, so it needn't be nearer the real one than the gap without."], "caution": "Some of these results are doubtful; see the notes after them.", "structure": {"cell": {"a": 4.03, "c": 23.594}, "sites": [["Sr", "6c", 0, 0, 0.2781], ["N", "3a", 0, 0, 0], ["At", "3b", 0, 0, 0.5]], "relaxed_in": "r²SCAN+rVV10", "starting_structure": "a guess, made by putting other elements into another crystal's structure, with its cell estimated from like compounds, by learned potentials and a fit to DFT's volumes"}, "values": {"refractive_index_at_long_wavelengths": 2.35, "electronic_permittivity": 5.51, "refractive_index_at_589_nm": 2.57, "refractive_index_at_589_nm_by_polarisation": {"across c": 2.55, "along c": 2.6}, "birefringence_at_long_wavelengths": 0.061, "birefringence_at_589_nm": 0.05, "abbe_number": null, "onset_of_direct_absorption_at_1_per_μm_eV": 2.51, "onset_above_band_gap_eV": 0.49, "onset_of_direct_absorption_at_10_per_μm_eV": 3.16, "direct_absorption_at_589_nm_per_μm": 0.42, "efficiency_of_an_ideal_solar_cell_0.5_μm_thick_by_direct_absorption_percent": 14.4}, "ground_state": {"method": "r²SCAN+rVV10", "program": "dft", "energy_above_hull_meV_per_atom": 0, "magnetic_order": "none"}, "notes_on_the_results": {"notes": ["Every transition is moved up by 0.34 eV, which without the coupling would make the least direct gap 2.55 eV, as in HSE06. The coupling narrows r²SCAN's least direct gap by 0.53 eV, to 1.68 eV, which the shift makes 2.02 eV. The band gap is taken as 2.02 eV too, since the change in r²SCAN's would leave the one in HSE06 at 2.07 eV, above that direct gap.", "Direct absorption that is under 1 per μm, but can still matter in a thick piece, begins at the least direct gap of 2.02 eV.", "Some polarisation reaches 1 per μm at 2.25 eV, and at 2.66 eV all of them do, a spread of 0.40 eV. By axis, it is first reached at 2.25 eV across c and 2.66 eV along c. In between, the strongest absorption falls back to 1.2 per μm, at 2.44 eV.", "Up to 9 eV, the mean ε₂, smoothed by 0.1 eV, has peaks of 7.4 at 3.8 eV, 5.4 at 5.5 eV, 6.2 at 6.3 eV and 6.2 at 6.9 eV.", "Light of 589 nm lies above the direct gap, so the index there is the real part of a complex one, which we haven't tested and which can change fast with the wavelength. The mean index rises by 0.2118 from 656 to 486 nm, for an Abbe number of 7.4, which doesn't count, since the crystal absorbs at or near those wavelengths.", "Sunlight (AM1.5G) offers 14.2 mA/cm² above the band gap of 2.02 eV, of which a film 500 nm thick on a mirror, with no reflection at its front, absorbs 9.2. With only the radiative loss of a perfect absorber with that gap, a film's efficiency would be 14.4%.", "Without the coupling, by the same functional and shift, absorption would reach 1 per μm at 2.60 eV, which is 0.15 eV above its band gap of 2.45 eV; the spread between polarisations would be 0.14 eV; the index at 589 nm would be 2.51; a film's efficiency would be 10.0%.", "HSE06's own gap with the coupling is 1.84 eV, where this spectrum takes 2.02."]}, "run_times": {"this_property": ["r²SCAN single point, 2 runs (4 atoms): 3 s (100 k-points) and 6 s (392 k-points) on 4 vCPUs (AMD EPYC).", "r²SCAN single point with band energies, 2 runs (4 atoms, 100 k-points): 3 s (bands at 9 k-points) and 5 s (bands at 68 k-points) on 4 vCPUs (AMD EPYC).", "HSE06 single point with band energies (4 atoms, 100 k-points, bands at 2 k-points): 18 s on 16 vCPUs (AMD EPYC).", "r²SCAN+SOC single point with band energies (4 atoms, 100 k-points, with a search for the band edges over many further k-points): 14 s on 16 vCPUs (AMD EPYC).", "r²SCAN+SOC single point with independent-particle optics (4 atoms, 196 k-points, 24,500-point k-mesh for the optics, 62 empty bands): 18 min on 32 vCPUs (Intel Xeon).", "r²SCAN single point with independent-particle optics (4 atoms, 196 k-points, 24,500-point k-mesh for the optics, 31 empty bands): 93 s on 16 vCPUs (AMD EPYC).", "r²SCAN single point with independent-particle optics (4 atoms, 196 k-points, 31 empty bands, k·p interpolation between the k-points): 1.8 min on 4 vCPUs (AMD EPYC).", "Together these used 10 vCPU-hours."]}}